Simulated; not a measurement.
{"formula": "MgHgS2", "space_group": "Cm", "property": "dielectric response", "method": {"name": "r²SCAN perturbation theory, at 0 K", "program": "dft", "known_error": "In our tests against measurements, in r²SCAN, electronic permittivities of main-group and closed-shell compounds were typically 4% too high (65 crystals), and static ones under 20 were 4% off (85, mostly measured at room temperature)."}, "notes": ["In our tests on crystals that have gaps under 1.5 eV and no Pb or Bi, the electronic permittivity was up to 40% off.", "The indices and the reflectance, at normal incidence, hold well below the gap and above the vibrations, and the polarisability is by Clausius and Mossotti's relation. A single permittivity is a mean over directions, and the single index and the reflectance follow from the mean electronic permittivity. The principal indices are listed lowest first, and the birefringence is their spread.", "Tensors have x along a and y in the plane of a and b, and a Born tensor is that of the atom at its site's listed position, with a row for each direction of the field. An element's sites are numbered in the structure's order.", "The listed frequencies are harmonic, at Γ and transverse, with each degenerate set given once. Stability away from Γ wasn't calculated.", "The static permittivity is for a cell that keeps its shape, so it leaves out any part from a piezoelectric strain.", "The values leave out spin–orbit coupling.", "The remaining notes are on the crystal's structure and ground state.", "The gap in r²SCAN is typically 20 to 30% too narrow, by our tests."], "caution": "Some of these results are doubtful; see the notes after them.", "structure": {"cell": {"a": 13.597, "b": 4.113, "c": 7.047, "beta": 100.27}, "sites": [["Mg", "2a", 0, 0, 0], ["Mg", "2a", 0.2533, 0, 0.7495], ["Hg", "2a", 0.5029, 0, 0.5053], ["Hg", "2a", 0.7493, 0, 0.2364], ["S", "2a", 0.0709, 0, 0.7035], ["S", "2a", 0.3114, 0, 0.4403], ["S", "2a", 0.5571, 0, 0.1745], ["S", "2a", 0.8171, 0, 0.9194]], "relaxed_in": "r²SCAN", "starting_structure": "a calculated one from the Alexandria database"}, "values": {"static_permittivity": 11.8, "electronic_permittivity": 5.61, "ionic_permittivity": 6.22, "refractive_index": 2.37, "principal_refractive_indices": [2.337, 2.356, 2.411], "birefringence": 0.074, "reflectance_below_the_gap": 0.165, "electronic_polarisability_Å3_per_formula_unit": 14.0, "static_permittivity_tensor": [[12.2, 0, -0.1], [0, 13.1, 0], [-0.1, 0, 10.2]], "electronic_permittivity_tensor": [[5.54, 0, -0.03], [0, 5.81, 0], [-0.03, 0, 5.47]], "born_charges_e": [{"site": "Mg1", "mean": 1.96, "tensor": [[1.88, 0, 0.39], [0, 1.89, 0], [-0.26, 0, 2.12]]}, {"site": "Mg2", "mean": 1.98, "tensor": [[1.98, 0, -0.28], [0, 1.79, 0], [0.28, 0, 2.17]]}, {"site": "Hg1", "mean": 2.5, "tensor": [[2.53, 0, -0.35], [0, 2.7, 0], [0.2, 0, 2.28]]}, {"site": "Hg2", "mean": 2.5, "tensor": [[2.53, 0, 0.25], [0, 2.68, 0], [-0.24, 0, 2.28]]}, {"site": "S1", "mean": -2.31, "tensor": [[-2.1, 0, 0.02], [0, -2.59, 0], [-0.13, 0, -2.25]]}, {"site": "S2", "mean": -2.32, "tensor": [[-2.26, 0, -0.05], [0, -2.53, 0], [0, 0, -2.16]]}, {"site": "S3", "mean": -2.17, "tensor": [[-2.39, 0, 0.02], [0, -1.95, 0], [0.06, 0, -2.18]]}, {"site": "S4", "mean": -2.14, "tensor": [[-2.17, 0, 0.01], [0, -1.99, 0], [0.09, 0, -2.27]]}], "infrared_active_frequencies_cm-1": [24, 33, 53, 57, 77, 92, 134, 172, 210, 215, 225, 225, 259, 261, 287, 322, 329, 336, 339, 348, 350], "permittivity_that_each_adds": [0.01, 0.28, 1.15, 0.12, 0.84, 0.0, 0.52, 0.06, 0.94, 0.16, 0.56, 0.0, 0.27, 0.12, 0.01, 0.43, 0.05, 0.14, 0.08, 0.2, 0.28], "other_optical_frequencies_cm-1": [], "highest_polar_longitudinal_frequency_cm-1": 388}, "ground_state": {"method": "r²SCAN", "program": "dft", "energy_above_hull_meV_per_atom": 36, "magnetic_order": "none"}, "notes_on_the_results": {"notes": ["The k-mesh may be coarse for the vibrations. It wasn't refined further, since a small error in their forces would change the static permittivity by under 4%.", "The least direct gap is only 1.49 eV in r²SCAN, whose gaps are usually too narrow, so the electronic permittivity and the figures that grow with it may be too large. In our tests r²SCAN's ε∞ was 7% above measurement in GaAs, but 29% in Cu₂O, whose band edge has d states.", "Of the 6.22 that the ions add to the mean permittivity, 1.15 comes from the vibration at 53 cm⁻¹ (kinetic energy 43% S, 33% Mg and 24% Hg), 0.94 from that at 210 cm⁻¹ (90% S) and 0.84 from that at 77 cm⁻¹ (42% S, 33% Mg and 25% Hg). The lowest vibration that adds 0.1 or more is at 33 cm⁻¹ (84% Hg and 11% S), and adds 0.28. The polar vibrations' mean frequency, weighted by what each adds and taken over inverse squares, is 82 cm⁻¹.", "The lowest optical vibration's kinetic energy is 94% Hg, and the highest one's 52% Mg and 48% S."]}, "run_times": {"this_property": ["r²SCAN DFPT Γ-point phonons, permittivity and Born charges with their ground state (8 atoms, 128 k-points, further k-points of its own for the field's response): 71 s on 16 vCPUs (AMD EPYC)."]}}